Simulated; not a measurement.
{"capacitor": "A film of polar (Pca2₁) Hf₀.₅Zr₀.₅O₂ (001), 8 cation planes thick, at the polar bulk's lattice, between W(110) electrodes, with Y in place of all the outermost cations and 1/2 O removed for each outermost cation at the top face", "model": "It's a periodic stack at 0 K, which starts as one domain with abrupt, coherent interfaces, though the search may move their outermost anions. One slab of the electrode joins the film's top to the next image's bottom, which shorts the capacitor. The cell's area is 79.2 Å², each plane has 6 of the film's cations, and the electrodes are strained onto it. The alloy is one ordered arrangement, with the same composition in every layer, so its gap can differ from a random alloy's. Unless a change is named, the film starts stoichiometric, with each face ending in half of a plane of O, one for each outermost cation. Polarisation is counted from the cubic fluorite's, with every O kept between its two planes of cations.", "method": "Plane-wave PAW DFT in VASP 6.6.1 at 520 eV, with 2 irreducible k-points, Gaussian smearing of 0.15 eV and no spin. For each face the learned potential PET-MAD proposed structures, from a basin-hopping search of the registry and the outermost atoms' places, at one orientation of the electrode. Where it found several low ones, they were ranked by three DFT steps each, in a film of 6 cation planes whose middle was held as in the bulk. The whole stack's atoms and its third cell vector were then relaxed in r²SCAN+rVV10, with PET-MAD proposing the steps. Every other method is a single point on that structure. A barrier is the distance from the Fermi level to the film's band edge, extrapolated to its outermost cations along the straight line of the electrostatic potential at its middle's atoms, whose slope is the field. In a polar (001) fluorite that line is fitted with a tail from each face, which falls to 31% a plane, so its field is the one that the middle would have without the faces' distortions. r²SCAN+rVV10's edges are those of a crystal that repeats the film's middle, on a Γ-centred mesh and without spin–orbit coupling. Each other method's edges are those, moved by its difference from r²SCAN+rVV10 in the bulk. r²SCAN+rVV10, PBEsol, LDA and RPBE, whose gaps are too small, are each self-consistent in the whole stack, as is TASK, whose gap is wider. The values with HSE06's edges keep r²SCAN+rVV10's potential and Fermi level in the stack. The polarisation is the Berry phase of the crystal that repeats the middle, and the displacement field adds the electrons' response to the film's field, by PBEsol's optical permittivity. A layer's offset is null where it lacks a fifth or more of the bulk's anions. A contact is a pair within 1.2 times the sum of its covalent radii, and isn't a bond where anions lie between two metals.", "known_errors": "These ideal interfaces miss our marks against measured ones, which are rough, oxidised and full of defects. Our 52 barriers with HSE06's edges are a mean of 0.6 eV (28%) off, counting three that we couldn't calculate as wholly wrong, and their changes between electrodes 0.47 eV (94%), with 71% of signs right. In GaN the Fermi level always came out too near the valence band, by up to 1.2 eV. In our own tests, HSE06 in the whole stack differed from its edges alone by a mean of 0.15 eV, and by up to 0.7 (25%). An electrode twice as thick moved two stacks' barriers by up to 0.07 eV (3%), and Quantum ESPRESSO matched VASP's PBEsol barriers to a mean of 0.01 eV (under 1%). The barriers' changes on switching also miss our mark. Eight are a mean of 0.7 eV (130%) from measured ones, which is worse than guessing no change. SrRuO₃'s screening length on BaTiO₃ is 2.1 and 3.4 times two measured ones. An electrode twice as thick moved two stacks' changes by 0.05 eV (14 and 10%). The four built-in voltages that we checked against measurements were a mean of 1.3 V (about 190%) off, and two had the wrong sign. These energies have no measured values to be checked against. Faces of nearly the same energy can have very different barriers, and the search can miss a lower one. Between HfO₂, Hf₀.₅Zr₀.₅O₂ and ZrO₂ on one electrode, beyond the usual shift between those films, 30% of the barriers differed by over 0.25 eV (14% of their mean), and the worst by 2.5 eV, which can reverse the change on switching. So such a difference may come from the face that was found, and not from the film or electrode.", "the_film's_bulk": {"lattice": "stress-free", "atoms_in_its_cell": 12, "that_cell's_r²SCAN+rVV10_edges_A": [5.245, 5.035, 5.057], "angles_deg": [90.0, 90.0, 90.0], "gaps_eV": {"r²SCAN+rVV10": 4.59, "PBEsol": 4.03, "LDA": 3.97, "RPBE": 4.14, "TASK": 5.33, "HSE06": 5.75}, "the_polar_phase's_r²SCAN+rVV10_polarisation_across_the_film_uC_per_cm2": 54.7, "its_PBEsol_optical_permittivity": 5.22}, "the_electrodes": {"crystal": "bcc W", "face": "W(110)", "r²SCAN+rVV10_bulk_a_b_c_A": [3.153, 3.153, 3.153], "principal_strains_to_fit_the_film_percent": [2.1, 0.3], "atomic_planes": 5, "atoms_in_its_first_plane": {"W": 11}}, "on_switching": {"about": "Each polarity has its own lowest interfaces, so these include any change in their bonding or registry, which a real electrode may not follow. The effective screening length is ε₀ times the barrier's change over the displacement field's, and is negative where that bonding outweighs the imperfect screening.", "the_bottom_electrode": {"electron_barrier_with_the_polarisation_pointing_away_less_towards_it_eV": {"the_methods_agree_in_sign": "yes", "PBEsol_on_a_finer_k-mesh": -0.53}}, "the_top_electrode": {"electron_barrier_with_the_polarisation_pointing_away_less_towards_it_eV": {"r²SCAN+rVV10": 1.58, "PBEsol": 1.41, "LDA": 1.42, "RPBE": 1.44, "the_methods_agree_in_sign": "yes", "PBEsol_on_a_finer_k-mesh": 1.41}, "r²SCAN+rVV10_effective_screening_length_A": 0.143}, "built-in_voltage_as_the_top's_electron_barrier_less_the_bottom's_interpolated_to_no_displacement_field_V": {"the_methods_agree_in_sign": "yes"}, "mean_of_the_two_electron_barriers_upwards_less_downwards_eV": {"r²SCAN+rVV10": -1.1, "PBEsol": -0.99, "LDA": -0.99, "RPBE": -1.01, "the_methods_agree_in_sign": "yes"}, "energy_polarised_upwards_less_downwards_J_per_m2": {"r²SCAN+rVV10": -0.34, "PBEsol": -0.31, "LDA": -0.37, "RPBE": -0.12, "the_methods_agree_in_sign": "yes", "PBEsol_on_a_finer_k-mesh": -0.33}, "r²SCAN+rVV10_voltage_on_the_top_electrode_that_would_make_both_equally_stable_to_first_order_V": 0.35}, "what_the_change_does": {"about": "These are against the same capacitor with no change. The changed face was searched afresh, so they include any change in its reconstruction or registry, which can outweigh a small change's own effect.", "without_the_change": "It stays polar, with 107% of the bulk's polarisation across its middle.", "polarised_upwards": {"outcome": "It stays polar, with 91% of the bulk's polarisation across its middle.", "shift_of_the_top's_electron_barrier_eV": {"r²SCAN+rVV10": -1.0, "PBEsol": -0.87, "LDA": -0.9, "RPBE": -0.89, "TASK": -1.14, "the_methods_agree_in_sign": "yes"}}, "polarised_downwards": {"outcome": "It stays polar, with 91% of the bulk's polarisation across its middle.", "shift_of_the_top's_electron_barrier_eV": {"r²SCAN+rVV10": 1.05, "PBEsol": 0.98, "LDA": 0.96, "RPBE": 1.0, "the_methods_agree_in_sign": "yes"}}}, "polarised_upwards": {"outcome": "It stays polar, with 91% of the bulk's polarisation across its middle.", "between_the_outermost_cation_planes_A": 17.58, "barriers_at_the_bottom_and_top_eV": {"HSE06's edges on r²SCAN+rVV10's line-up": {"for_electrons": [1.81, 1.46], "for_holes": [3.93, 4.28]}, "r²SCAN+rVV10": {"for_electrons": [1.39, 1.04], "for_holes": [3.19, 3.55]}, "PBEsol": {"for_electrons": [1.17, 0.87], "for_holes": [2.85, 3.15]}, "LDA": {"for_electrons": [1.11, 0.79], "for_holes": [2.85, 3.17]}, "RPBE": {"for_electrons": [1.23, 0.93], "for_holes": [2.9, 3.2]}, "TASK": {"for_electrons": [1.69, 1.25], "for_holes": [3.62, 4.06]}, "PBEsol_on_a_finer_k-mesh": {"for_electrons": [1.2, 0.87], "for_holes": [2.82, 3.14]}}, "r²SCAN+rVV10_in_the_middle": {"upward_polarisation_of_its_structure_at_no_field_uC_per_cm2": 49.8, "upward_displacement_field_uC_per_cm2": 48.9, "strain_across_the_film_percent": 0.2}, "r²SCAN+rVV10_cation_planes_from_the_bottom": {"height_A": [0.0, 2.5, 5.04, 7.57, 10.1, 12.64, 15.2, 17.58], "cations'_offset_above_their_layer's_anions_A": [null, 0.25, 0.26, 0.27, 0.27, 0.26, 0.25, null], "that_offset_in_the_bulk_A": [0.29, 0.29, 0.29, 0.29, 0.29, 0.29, 0.29, 0.29], "states_at_the_Fermi_level_per_eV_and_cation": [0.12, 0.0076, 0.00044, 4.5e-05, 7.1e-05, 0.00096, 0.012, 0.22], "nearest_phase_of_each_pair_of_neighbouring_layers": ["polar upwards", "polar upwards", "polar upwards", "polar upwards", "polar upwards", "polar upwards", "polar upwards, but distorted"], "cations'_mean_Bader_charge_e": [2.43, 2.67, 2.67, 2.67, 2.67, 2.67, 2.65, 2.02]}, "r²SCAN+rVV10_interfaces": {"bottom": {"outermost_cations_to_the_electrode's_first_plane_A": 2.77, "that_plane's_buckling_A": 0.23, "outermost_non-metals'_heights_beyond_those_cations_A": {"O": [1.1, 1.17, 1.19, 1.34, 1.36, 1.46]}, "contacts_from_the_film_to_the_electrode": [{"pair": "O–W", "per_nm2": 18.9, "shortest_and_mean_A": [2.08, 2.18]}, {"pair": "Zr–W", "per_nm2": 13.9, "shortest_and_mean_A": [2.91, 3.39]}, {"pair": "Hf–W", "per_nm2": 15.1, "shortest_and_mean_A": [2.92, 3.5]}], "Bader_charge_of_the_electrode's_nearer_half_e_per_nm2": 3.13, "outermost_non-metals'_mean_Bader_charges_e": {"O": -1.26}, "search": "PET-MAD relaxed 192 structures, and DFT tried 4. In J/m² over the chosen one they had 0.00, 0.04, 0.20, 0.16 in r²SCAN+rVV10, roughly, and 0.00, 0.04, 0.13, 0.14 on PET-MAD."}, "top": {"outermost_cations_to_the_electrode's_first_plane_A": 2.79, "that_plane's_buckling_A": 0.39, "outermost_non-metals'_heights_beyond_those_cations_A": {"O": [0.55, 1.34, 1.37]}, "contacts_from_the_film_to_the_electrode": [{"pair": "O–W", "per_nm2": 8.8, "shortest_and_mean_A": [1.97, 2.19]}, {"pair": "Y–W", "per_nm2": 34.1, "shortest_and_mean_A": [2.95, 3.55]}], "the_film_is_reconstructed_here": "Its atoms under the outermost cations lie up to 0.6 Å from the bulk's sites.", "Bader_charge_of_the_electrode's_nearer_half_e_per_nm2": -1.43, "outermost_non-metals'_mean_Bader_charges_e": {"O": -1.31}, "search": "PET-MAD relaxed 192 structures, and DFT tried 4. In J/m² over the chosen one they had 0.00, 0.03, 0.01, 0.11 in r²SCAN+rVV10, roughly, and 0.00, 0.00, 0.04, 0.04 on PET-MAD."}}, "r²SCAN+rVV10_structure": {"formula": "O93Hf21Zr21Y6W55", "cell_A": [[5.245, 0.0, 0.0], [0.005, 15.105, 0.0], [1.8, 2.904, 31.935]], "only_these_atoms_are_printed": "those from 0.7 Å inside the outermost cations' planes to 3.7 Å outside", "atoms_x_y_z_A": "W 3.40 3.05 -2.89; W 0.65 4.56 -2.88; W 2.12 11.35 -2.88; W 3.89 0.50 -2.83; W 4.95 10.05 -2.82; W 0.98 1.78 -2.72; W 1.54 14.24 -2.72; W 2.45 8.52 -2.72; W 2.99 5.81 -2.70; W 0.02 7.13 -2.68; W 4.42 12.67 -2.66; O 1.37 9.98 -1.46; O 4.20 8.72 -1.36; O 3.34 14.22 -1.34; O 0.66 3.35 -1.19; O 3.28 4.24 -1.17; O 0.56 13.39 -1.10; Zr 2.42 12.68 -0.05; Zr 2.39 2.61 -0.04; Hf 5.02 4.92 -0.03; Hf 5.05 15.06 0.00; Zr 2.53 7.55 0.03; Hf 5.10 10.04 0.10; O 0.76 6.61 0.66; O 3.39 11.02 0.69; Y 4.93 7.48 17.53; Y 4.98 2.44 17.58; Y 2.33 5.24 17.58; Y 5.04 12.50 17.58; Y 2.41 9.97 17.61; Y 2.40 0.11 17.62; O 2.55 7.48 18.14; O 4.28 0.60 18.93; O 1.57 1.90 18.96; W 2.45 7.48 20.10; W 3.37 2.05 20.33; W 0.64 3.39 20.37; W 0.09 6.05 20.37; W 1.47 12.94 20.37; W 0.87 0.51 20.39; W 4.25 11.55 20.40; W 4.81 8.85 20.42; W 3.79 14.24 20.42; W 3.05 4.73 20.45; W 1.84 10.23 20.50"}}, "polarised_downwards": {"outcome": "It stays polar, with 91% of the bulk's polarisation across its middle.", "between_the_outermost_cation_planes_A": 17.72, "barriers_at_the_bottom_and_top_eV": {"HSE06's edges on r²SCAN+rVV10's line-up": {"for_electrons": [2.44, 3.04], "for_holes": [3.33, 2.74]}, "r²SCAN+rVV10": {"for_electrons": [2.02, 2.61], "for_holes": [2.6, 2.0]}, "PBEsol": {"for_electrons": [1.73, 2.28], "for_holes": [2.32, 1.77]}, "LDA": {"for_electrons": [1.67, 2.21], "for_holes": [2.33, 1.79]}, "RPBE": {"for_electrons": [1.8, 2.37], "for_holes": [2.36, 1.79]}, "PBEsol_on_a_finer_k-mesh": {"for_electrons": [1.73, 2.28], "for_holes": [2.32, 1.77]}}, "upward_field_in_the_film_MV_per_cm": {"r²SCAN+rVV10": 3.4, "PBEsol": 3.1, "LDA": 3.0, "RPBE": 3.2}, "r²SCAN+rVV10_in_the_middle": {"upward_polarisation_of_its_structure_at_no_field_uC_per_cm2": -50.0, "upward_displacement_field_uC_per_cm2": -48.4, "strain_across_the_film_percent": 0.1}, "r²SCAN+rVV10_cation_planes_from_the_bottom": {"height_A": [0.0, 2.49, 5.01, 7.54, 10.07, 12.61, 15.13, 17.72], "cations'_offset_above_their_layer's_anions_A": [null, -0.28, -0.28, -0.27, -0.27, -0.27, -0.35, null], "that_offset_in_the_bulk_A": [-0.29, -0.29, -0.29, -0.29, -0.29, -0.29, -0.29, -0.29], "states_at_the_Fermi_level_per_eV_and_cation": [0.22, 0.009, 0.00065, 4.9e-05, 1.4e-05, 0.00018, 0.0024, 0.085], "cations'_mean_Bader_charge_e": [2.31, 2.67, 2.67, 2.67, 2.67, 2.67, 2.65, 2.11]}, "r²SCAN+rVV10_interfaces": {"bottom": {"outermost_cations_to_the_electrode's_first_plane_A": 2.59, "that_plane's_buckling_A": 0.33, "outermost_non-metals'_heights_beyond_those_cations_A": {"O": [0.36, 0.4, 0.47, 0.49, 0.55, 0.95]}, "contacts_from_the_film_to_the_electrode": [{"pair": "O–W", "per_nm2": 8.8, "shortest_and_mean_A": [2.01, 2.08]}, {"pair": "Zr–W", "per_nm2": 15.1, "shortest_and_mean_A": [2.85, 3.28]}, {"pair": "Hf–W", "per_nm2": 13.9, "shortest_and_mean_A": [2.87, 3.26]}], "Bader_charge_of_the_electrode's_nearer_half_e_per_nm2": 0.08, "outermost_non-metals'_mean_Bader_charges_e": {"O": -1.26}, "search": "PET-MAD relaxed 192 structures, and DFT tried 4. In J/m² over the chosen one they had 0.00, 0.08, 0.11, 0.12 in r²SCAN+rVV10, roughly, and 0.00, 0.07, 0.09, 0.11 on PET-MAD."}, "top": {"outermost_cations_to_the_electrode's_first_plane_A": 3.01, "that_plane's_buckling_A": 0.39, "outermost_non-metals'_heights_beyond_those_cations_A": {"O": [1.67, 1.67, 1.7]}, "contacts_from_the_film_to_the_electrode": [{"pair": "O–W", "per_nm2": 12.6, "shortest_and_mean_A": [1.92, 2.15]}, {"pair": "Y–W", "per_nm2": 30.3, "shortest_and_mean_A": [3.1, 3.67]}], "the_film_is_reconstructed_here": "Its atoms under the outermost cations lie up to 1.6 Å from the bulk's sites.", "Bader_charge_of_the_electrode's_nearer_half_e_per_nm2": 1.49, "outermost_non-metals'_mean_Bader_charges_e": {"O": -1.27}, "search": "PET-MAD relaxed 192 structures, and DFT tried 4. In J/m² over the chosen one they had 0.00, 0.00, 0.02, 0.20 in r²SCAN+rVV10, roughly, and -0.01, 0.00, 0.03, 0.18 on PET-MAD."}}, "r²SCAN+rVV10_structure": {"formula": "O93Y6Hf21Zr21W55", "cell_A": [[5.245, 0.0, 0.0], [0.005, 15.105, 0.0], [0.255, 6.185, 32.108]], "only_these_atoms_are_printed": "those from 0.7 Å inside the outermost cations' planes to 3.7 Å outside", "atoms_x_y_z_A": "W 5.05 6.89 -2.78; W 2.73 5.55 -2.76; W 1.67 11.03 -2.64; W 3.77 0.06 -2.62; W 0.85 1.42 -2.62; W 3.99 12.39 -2.59; W 1.25 13.77 -2.59; W 2.10 8.24 -2.50; W 4.59 9.68 -2.46; W 0.41 4.24 -2.45; W 3.18 2.77 -2.44; O 3.84 13.80 -0.95; O 1.21 13.85 -0.55; O 1.97 8.22 -0.49; O 4.54 9.38 -0.47; O 0.56 4.24 -0.40; O 3.18 2.98 -0.36; Zr 2.48 0.22 -0.08; Hf 5.13 2.37 -0.01; Zr 2.61 10.10 0.00; Hf 5.17 12.44 0.02; Zr 2.55 4.91 0.02; Hf 0.04 7.55 0.05; O 2.12 14.46 17.06; Y 0.13 0.10 17.63; Y 2.80 12.55 17.63; Y 0.24 10.15 17.66; Y 2.91 7.51 17.68; Y 2.63 2.35 17.84; Y 0.35 5.25 17.87; O 4.50 3.40 18.58; O 1.21 11.66 19.38; O 2.06 6.16 19.39; O 1.37 0.96 19.42; W 4.39 3.51 20.49; W 0.02 13.05 20.64; W 2.58 14.57 20.65; W 1.01 7.62 20.70; W 2.91 11.81 20.73; W 3.87 6.31 20.73; W 4.90 0.64 20.76; W 3.49 9.03 20.78; W 0.54 10.27 20.80; W 1.53 4.80 20.85; W 2.03 2.24 20.88"}}, "run_times": ["r²SCAN+rVV10 relaxation of the film's bulk crystal in VASP (12 atoms): 974 s on 32 vCPUs (AMD EPYC).", "r²SCAN+rVV10, PBEsol, LDA, RPBE, TASK band edges of the film's bulk crystal in VASP (12 atoms): 110 s on 32 vCPUs (AMD EPYC).", "HSE06 band edges of the film's bulk crystal in VASP (12 atoms): 2,856 s on 32 vCPUs (AMD EPYC).", "r²SCAN+rVV10 Berry phases and PBEsol optical permittivity of the film's bulk crystal in VASP (12 atoms): 1,084 s on 32 vCPUs (AMD EPYC).", "r²SCAN+rVV10 relaxation of an electrode's bulk crystal in VASP (2 atoms): 181 s on 16 vCPUs (AMD EPYC).", "search for an interface's structure with the learned potential PET-MAD, 4 runs (124 to 127 atoms): 578 to 1,052 s each on 32 vCPUs (AMD EPYC, Intel Xeon).", "first relaxation of a capacitor with the learned potential PET-MAD, 18 runs (160 to 199 atoms): 20 to 73 s each on 8 vCPUs (AMD EPYC, Intel Xeon).", "r²SCAN+rVV10 relaxation of a capacitor in VASP, with steps from PET-MAD, 18 runs (160 to 199 atoms): 1,349 to 5,360 s each on 32 vCPUs (AMD EPYC, Intel Xeon).", "r²SCAN+rVV10 single point of a capacitor in VASP, with Bader charges by critic2, 3 runs (196 to 199 atoms): 926 to 2,313 s each on 32 vCPUs (AMD EPYC).", "PBEsol, LDA, RPBE single points of a capacitor in VASP, 3 runs (196 to 199 atoms): 1,440 to 1,621 s each on 32 vCPUs (AMD EPYC, Intel Xeon).", "PBEsol single point of a capacitor in VASP, 3 runs (196 to 199 atoms): 1,131 to 2,415 s each on 32 vCPUs (AMD EPYC, Intel Xeon).", "r²SCAN+rVV10 single point of a capacitor with spin in VASP, 3 runs (196 to 199 atoms): 2,469 to 4,134 s each on 32 vCPUs (AMD EPYC).", "TASK single point of a capacitor in VASP, 2 runs (196 to 199 atoms): 994 to 2,053 s each on 32 vCPUs (AMD EPYC).", "r²SCAN+rVV10 band edges and Berry phase of a crystal that repeats the film's middle in VASP, 3 runs (12 atoms): 81 to 114 s each on 32 vCPUs (AMD EPYC).", "single points of a capacitor in VASP, with no result: 2,061 s on 32 vCPUs (AMD EPYC).", "tighter r²SCAN+rVV10 single point of a capacitor with spin in VASP (199 atoms): 4,264 s on 32 vCPUs (AMD EPYC)."]}